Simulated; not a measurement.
{"formula": "CuBSeS", "space_group": "Cc", "property": "piezoelectric response", "method": {"name": "r²SCAN, from the Berry phases and stresses of strained cells, the Born charges and the vibrations at Γ, at 0 K", "program": "dft", "known_error": "In our tests of r²SCAN on three crystals like wurtzite, d₃₃ was 2 to 20% from the measured one, and a soft crystal's coefficients, or those whose electrons' and atoms' parts largely cancel, can be much further off."}, "notes": ["The coefficients are the independent ones of one domain, in Voigt's notation, with x along a and y in the plane of a and b. e is for a held strain, and d for a free crystal.", "The remaining notes are on the crystal's structure and ground state.", "r²SCAN puts Cu's and Ag's filled d levels too high, so such a compound's gap is typically 0.6 to 1.1 eV too narrow, and can close."], "caution": "Some of these results are doubtful; see the notes after them.", "structure": {"cell": {"a": 7.272, "b": 7.272, "c": 5.846, "beta": 127.08}, "sites": [["Cu", "4a", 0, 0.137, 0], ["B", "4a", 0.0228, 0.385, 0.5011], ["Se", "4a", 0.165, 0.1479, 0.7502], ["S", "4a", 0.1161, 0.4019, 0.2516]], "relaxed_in": "r²SCAN", "starting_structure": "a calculated one from the Open Quantum Materials Database"}, "values": {"largest_longitudinal_e_C_per_m2": 0.2, "largest_longitudinal_d_pC_per_N": 1.2, "largest_shear_d_pC_per_N": 3.1, "size_of_hydrostatic_d_pC_per_N": 0.5, "largest_longitudinal_g_mV_m_per_N": 13.9, "largest_thickness_coupling_k2_percent": 0.2, "largest_shear_thickness_coupling_k2_percent": 0.4, "largest_clamped_film_e31f_C_per_m2": 0.27, "largest_harvesting_figure_GPa": 0.8, "e_C_per_m2": {"e11": -0.14, "e12": -0.03, "e13": 0.01, "e15": 0.04, "e24": -0.03, "e26": 0.04, "e31": 0.23, "e32": -0.23, "e33": 0.0, "e35": 0.04}, "d_pC_per_N": {"d11": -0.9, "d12": -0.3, "d13": 0.7, "d15": 0.4, "d24": -0.4, "d26": 0.9, "d31": 1.4, "d32": -1.5, "d33": 0.0, "d35": 0.8}, "elastic_constants_GPa": {"C11": 206, "C12": 42.3, "C13": 84.2, "C22": 202, "C23": 84.7, "C33": 157, "C44": 78.3, "C55": 77.3, "C66": 45.5, "C15": -7.2, "C25": 5.0, "C35": -2.4, "C46": -1.6}}, "ground_state": {"method": "r²SCAN", "program": "dft", "energy_above_hull_meV_per_atom": 35, "magnetic_order": "none"}, "notes_on_the_results": {"notes": ["The longitudinal e is largest in size along (x, y, z) = (−0.94, 0.00, 0.34), at +0.20 C/m². Of that, +0.55 comes from the electrons with the atoms held, and −0.35 from the atoms' shifts.", "A plate's most nearly longitudinal thickness vibration has a coupling k² of up to 0.2%, with the plate's normal along (x, y, z) = (−0.95, 0.00, 0.32). Along it, the static permittivity with the cell held is 9.4, and the stiffness against stretching is 219 GPa. A shear thickness vibration's k² is up to 0.4%, with the normal along (x, y, z) = (−0.72, 0.00, 0.70). Its motion is along (x, y, z) = (0.64, 0.00, 0.77), with an e of 0.12 C/m² in size and a stiffness at zero field of 47.3 GPa. The static permittivity along that normal is 9.3.", "In a film that its substrate holds in the plane, the transverse coefficient e₃₁,f, which is the charge on its faces for a stretch in the plane, is up to 0.27 C/m² in size, with the film's normal along (x, y, z) = (−0.26, 0.00, 0.97). With that normal, e₃₁,f is +0.27 C/m² for a stretch along (x, y, z) = (0.97, 0.00, 0.26), against −0.20 for one across that. Of the +0.27, +0.45 comes from the electrons with the atoms held, and −0.18 from the atoms' shifts, which follow the vibration at 505 cm⁻¹ (88% B, by kinetic energy). The harvesting figure e₃₁,f²/ε is up to 0.8 GPa, with the normal along (x, y, z) = (−0.27, 0.00, 0.96), where the film's relative permittivity is 9.4.", "In size, the largest longitudinal d is 1.2 pC/N, along (x, y, z) = (−0.96, 0.00, 0.27). The largest voltage coefficient g of a plate with electrodes on its faces, which is d over the free crystal's permittivity, both along its normal, is 13.9 mV m/N, along (x, y, z) = (−0.96, 0.00, 0.28). The largest shear coefficient of any cut is 3.1 pC/N in size, with the field along (x, y, z) = (−0.19, 0.00, 0.98), and the shear in the plane normal to the field. The hydrostatic coefficient, which is the polarisation that an equal pressure on all sides gives, is 0.5 pC/N in size.", "The electrons' and the atoms' parts largely cancel, so e and the figures that follow from it are rough."]}, "run_times": {"this_property": ["r²SCAN DFPT Γ-point phonons, permittivity and Born charges with their ground state (8 atoms, 120 k-points, further k-points of its own for the field's response): 44 s on 16 vCPUs (AMD EPYC).", "r²SCAN single point with Berry-phase polarisation, 9 runs (8 atoms, 294 k-points): 51 to 82 s each on 4 vCPUs (AMD EPYC), summing to 9.7 min.", "Together these used 50 vCPU-minutes."]}}